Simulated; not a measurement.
{"formula": "Cu2ZnSnTe3Se", "space_group": "Cm", "property": "Seebeck coefficient against doping and temperature", "of": {"carriers": "electrons"}, "method": {"name": "Boltzmann equation at a constant relaxation time, on r²SCAN's bands with spin–orbit coupling and without rVV10", "program": "The DFT code and BoltzTraP2 26.3.1", "known_error": "In our tests on six undoped semimetals at 300 K, it had the wrong sign in four, and missed the measured coefficients by 9 to 177 μV/K. In later tests with the DFT code on ScAs and WSi₂, whose bands overlap by over 1 eV, it had the right signs, and missed their small coefficients by up to 7 μV/K. Our only test on a doped crystal whose bands overlap by over 0.1 eV in r²SCAN was Cu₃SbSe₄, which is really a semiconductor, and there it missed measured coefficients by up to 340 μV/K."}, "notes": ["BoltzTraP2 interpolated the bands from 561 k-points that symmetry leaves distinct, and misses further points near the edges by about 1 meV.", "Each mass is that of one parabolic band with as many electrons and the same conductivity or Seebeck coefficient. Those are of the electrons alone, and count the undoped crystal's own among them.", "The values without an axis are for grains of all orientations side by side. In so low a symmetry the axes are the conductivity's principal ones, which are found anew at each doping and temperature.", "While one sign of carrier conducts, the coefficient depends on how the relaxation time changes with energy, and not on its length. The second set of values has scattering in proportion to the density of states, which in doped crystals missed measurements by more, nearly always falling short, and sometimes had the wrong sign. Among undoped semimetals it had the measured sign in CoSi, NbP, NbAs, TaAs and ScAs, but on r²SCAN's bands not in Fe₂VAl.", "Doping only moves the Fermi level in the static crystal's bands, which is crude at 10²¹ per cm³. Phonon drag and polarons are left out, and whether the crystal can be so doped or so heated isn't calculated.", "The remaining notes are on the crystal's structure and ground state.", "r²SCAN+rVV10 puts Cu's and Ag's filled d levels too high, so such a compound's gap is typically 0.6 to 1.1 eV too narrow, and can close."], "caution": "Some of these results are doubtful; see the notes after them.", "structure": {"cell": {"a": 8.444, "b": 8.486, "c": 7.312, "beta": 125.16}, "sites": [["Cu", "4b", 0, 0.2371, 0], ["Zn", "2a", 0.48, 0, 0.4782], ["Sn", "2a", 0.0043, 0, 0.483], ["Te", "2a", 0.5993, 0, 0.2122], ["Te", "4b", 0.1306, 0.2619, 0.7618], ["Se", "2a", 0.1218, 0, 0.2209]], "relaxed_in": "r²SCAN+rVV10", "starting_structure": "a calculated one from the Open Quantum Materials Database"}, "values": {"net_doping_per_cm3": [1e+18, 1e+19, 1e+20, 1e+21], "seebeck_coefficient_microvolt_per_K": {"300 K": [4, -4, -52, -24], "600 K": [-8, -18, -79, -48], "900 K": [-12, -19, -75, -68]}, "seebeck_coefficient_with_scattering_by_density_of_states_microvolt_per_K": {"300 K": [-64, -64, -6, 18], "600 K": [-58, -56, -26, 28], "900 K": [-49, -48, -34, 29]}, "seebeck_coefficient_by_axis_microvolt_per_K": {"best conducting": {"300 K": [11, 2, -51, -28], "600 K": [-2, -12, -78, -55], "900 K": [-9, -17, -75, -76]}, "second": {"300 K": [-18, -25, -55, -25], "600 K": [-39, -47, -92, -53], "900 K": [-49, -55, -101, -76]}, "third": {"300 K": [17, 7, -49, -4], "600 K": [14, 4, -64, -12], "900 K": [25, 18, -38, -22]}}, "conductivity_over_relaxation_time_1e18_per_ohm_m_s": {"300 K": [4.6, 4.6, 9.1, 45], "600 K": [6.5, 6.5, 9.6, 43], "900 K": [9.4, 9.5, 11, 41]}, "conductivity_over_relaxation_time_by_axis_1e18_per_ohm_m_s": {"best conducting": {"300 K": [6.1, 6.1, 12, 63], "600 K": [8.5, 8.5, 12, 61], "900 K": [12, 12, 15, 57]}, "second": {"300 K": [3.9, 4.0, 9.0, 54], "600 K": [5.7, 5.8, 9.5, 52], "900 K": [8.6, 8.7, 11, 48]}, "third": {"300 K": [3.7, 3.7, 6.7, 18], "600 K": [5.2, 5.2, 7.0, 18], "900 K": [7.4, 7.4, 8.1, 18]}}, "undoped_seebeck_coefficient_microvolt_per_K": {"300 K": 5, "600 K": -7, "900 K": -11}, "undoped_seebeck_coefficient_with_scattering_by_density_of_states_microvolt_per_K": {"300 K": -64, "600 K": -58, "900 K": -49}, "undoped_seebeck_coefficient_by_axis_microvolt_per_K": {"best conducting": {"300 K": 12, "600 K": -1, "900 K": -8}, "second": {"300 K": -17, "600 K": -38, "900 K": -48}, "third": {"300 K": 18, "600 K": 16, "900 K": 26}}, "undoped_conductivity_over_relaxation_time_1e18_per_ohm_m_s": {"300 K": 4.6, "600 K": 6.5, "900 K": 9.4}, "undoped_conductivity_over_relaxation_time_by_axis_1e18_per_ohm_m_s": {"best conducting": {"300 K": 6.2, "600 K": 8.5, "900 K": 12}, "second": {"300 K": 3.9, "600 K": 5.7, "900 K": 8.5}, "third": {"300 K": 3.7, "600 K": 5.2, "900 K": 7.4}}, "undoped_carriers_of_each_sign_per_cm3": {"300 K": 2.9e+19, "600 K": 4.5e+19, "900 K": 7.5e+19}, "fermi_level_above_the_conduction_band_bottom_eV": {"300 K": [0.15, 0.16, 0.28, 0.63], "600 K": [0.17, 0.18, 0.27, 0.61], "900 K": [0.19, 0.19, 0.26, 0.58]}, "conductivity_mass_in_electron_masses": {"300 K": [0.26, 0.27, 0.31, 0.63], "600 K": [0.29, 0.3, 0.33, 0.65], "900 K": [0.34, 0.35, 0.38, 0.69]}, "seebeck_mass_in_electron_masses": {"300 K": [0.23, 0.23, 0.39, 0.79], "600 K": [0.3, 0.31, 0.4, 0.81], "900 K": [0.39, 0.4, 0.45, 0.79]}, "highest_power_factor_over_relaxation_time_1e10_W_per_m_K2_s": {"300 K": 2.8, "600 K": 10, "900 K": 19}, "doping_at_that_power_factor_per_cm3": {"300 K": 2e+20, "600 K": 1e+21, "900 K": 8e+20}, "seebeck_coefficient_at_that_power_factor_microvolt_per_K": {"300 K": -44, "600 K": -48, "900 K": -73}, "overlap_of_these_bands_eV": 0.21}, "ground_state": {"method": "r²SCAN+rVV10", "program": "dft", "energy_above_hull_meV_per_atom": 42, "magnetic_order": "none"}, "notes_on_the_results": {"notes": ["The undoped crystal's own electrons and holes change the coefficient by 10 μV/K or more up to 10¹⁹ per cm³ at 300 K, up to 10²⁰ at 600 K and up to 10²⁰ at 900 K, and the second set's often at heavier doping and lower temperature too. Those values, of which some even have their sign reversed, hang on the overlap, and on giving electrons and holes the same relaxation time. r²SCAN can close a real gap. HSE06 gives these bands a gap of 0.27 eV.", "The bands have an overlap of 0.21 eV, against an overlap of 0.11 eV without spin–orbit coupling. A narrow gap or an overlap can change much with the method, and these results with it.", "Within 0.3 eV of their bottom, the conduction bands have minima at the zone-boundary point k = (1, 0, −0.5) (one valley), at the zone-boundary point k = (0, 1, 0) (one valley, 0.24 eV higher) and at a point near k = (0.01, 0.01, 0.02) (one valley, in one spin–orbit branch, 0.24 eV higher). Here k is in the reciprocal axes of the conventional cell. Valleys with a barrier of under 15 meV between them count as one. Where the coupling parts the spins, a valley that is named for a point may lie beside it.", "If the real crystal has a gap, even HSE06 may leave it too narrow or closed, since the structure was relaxed without one, which can move the bonds that set it.", "The undoped values hang on the overlap, and the coefficient above all on the assumption that electrons and holes have the same relaxation time. At 300 K the two sets disagree even in its sign, so the bands alone don't settle it.", "The highest power factor is sought among the dopings of 10¹⁷ to 10²¹ per cm³ that give the coefficient the carriers' own sign, and leave the Fermi level within 0.5 eV of the overlap. At 600 K it is still rising at one of those limits. At 300, 600 and 900 K its coefficient is under 100 μV/K in size, so the carriers' own conduction of heat would leave a poor thermoelectric."]}, "run_times": {"this_property": ["r²SCAN single point (8 atoms, 48 k-points): 11 s on 4 vCPUs (AMD EPYC).", "r²SCAN single point (8 atoms, 420 k-points): 19 s on 16 vCPUs (AMD EPYC).", "r²SCAN single point with band energies, 2 runs (8 atoms, 200 k-points): 27 s (bands at 304 k-points) and 44 s (bands at 946 k-points) on 16 vCPUs (AMD EPYC).", "r²SCAN single point with band energies (8 atoms, 200 k-points, bands at 13 k-points): 32 s on 4 vCPUs (Intel Xeon).", "r²SCAN+SOC single point with band energies, 4 runs (8 atoms, 245 k-points): from 54 s (bands at 63 k-points) to 1.8 min (bands at 261 k-points) on 16 vCPUs (AMD EPYC), summing to 5.3 min.", "BoltzTraP2, band interpolation and Boltzmann transport (8 atoms, 10 bands, 561 irreducible k-points): 27 s on 4 vCPUs (AMD EPYC).", "BoltzTraP2, band interpolation and search for valleys (8 atoms, 10 bands, 561 irreducible k-points): 25 s on 4 vCPUs (AMD EPYC).", "Together these used 1.9 vCPU-hours."]}}